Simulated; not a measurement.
{"formula": "RbCoHfS3", "space_group": "P2_1/m", "property": "Bader charges", "method": {"name": "r²SCAN, with Bader's analysis of the density", "program": "our DFT code", "known_error": "In our tests on over 100 crystals, our DFT code's and VASP's mean charges of an element differed by 0.01 e in the median, and by about 0.3 e at most, in perchlorates, where our DFT code's match a calculation with all the electrons."}, "notes": ["Sites are numbered by element in the order of the structure's list, and are given only where an element's atoms differ by 0.05 e or more.", "A Bader charge is not an oxidation state: in a salt it's usually smaller, and in an alloy it also counts how the atoms share the space.", "Our own script averages the atoms' charges, and gives any maximum of the density on a bond between two like atoms of a non-metal or metalloid to those atoms.", "The values leave out spin–orbit coupling.", "The remaining notes are on the crystal's structure and ground state.", "r²SCAN's large moments can open a gap in a chalcogenide or pnictide of Fe, Co or Ni that is really a metal, as FeSe is, though a real gap may also be over twice as wide.", "r²SCAN can choose the wrong magnetic order, or give one to a crystal that really has none."], "values": {"mean_charges_e": {"Rb": 0.83, "Co": 0.55, "Hf": 2.17, "S": -1.19}, "charges_of_unlike_sites_e": {"S1": -1.2, "S2": -1.26, "S3": -1.1}, "mean_basin_volumes_Å3": {"Rb": 26.8, "Co": 12.4, "Hf": 12.3, "S": 28.1}}, "structure": {"cell": {"a": 8.775, "b": 3.698, "c": 9.37, "beta": 113.78}, "sites": [["Rb", "2e", 0.2277, 0.25, 0.2511], ["Co", "2e", 0.0798, 0.25, 0.6046], ["Hf", "2e", 0.687, 0.25, 0.1627], ["S", "2e", 0.1249, 0.25, 0.8623], ["S", "2e", 0.5266, 0.25, 0.8564], ["S", "2e", 0.7908, 0.25, 0.4533]], "relaxed_in": "r²SCAN", "starting_structure": "a calculated one from the Alexandria database"}, "ground_state": {"method": "r²SCAN", "program": "our DFT code", "energy_above_hull_meV_per_atom": 0, "magnetic_order": "antiferromagnetic"}, "notes_on_the_results": {"notes": ["The basins leave out 2% of the cell, where the density is under 0.001 electrons per bohr³.", "The remaining notes are on the crystal's structure and ground state.", "Against the structure on which the magnetic orders were first compared, the lowest one's relaxation shifts atoms by up to 0.10 Å."]}, "run_times": {"this_property": ["Our DFT code, r²SCAN single point with Bader charges (12 atoms, 144 k-points, spin-polarised): 58 s on 16 vCPUs (Intel Xeon)."]}}